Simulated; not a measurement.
{"molecule": "MoF5(SH)", "what": "How pentafluoro(sulfanyl)molybdenum ionises, takes up an electron and breaks into ions, in the gas", "formula": "HF5MoS", "ligands": {"SH": "sulfanyl"}, "about": "Each species is calculated as one molecule in vacuum, in its lowest form found. Molecules are chosen to fill series, and some have never been made.", "series": ["The ions of MoF5X, in the gas", "Ions by the loss of F from MoF5X, in the gas", "Ions by the loss of X from MoF5X, in the gas"], "method": {"program": "PySCF 2.15.1, with density fitting. Our own code converges most of its orbitals, by direct minimisation, moves the atoms, and does some of its sums in a faster order.", "structures": "Relaxed in ωB97X-D3(BJ) and def2-TZVP (def2-SVP on C and H past 12 atoms), with core potentials beyond Kr, and with diffuse s and p functions for an anion. Differences of its forces gave the harmonic vibrations. Hirshfeld's charges and spins rest on spherical, spin-restricted Hartree–Fock atoms in their ground configurations, with fractional fillings.", "search": "A neutral's shapes, conformers and spins were searched with the learned potential OrbMol-v2, and then with DFT. Each ion was relaxed in its likely spins, first in def2-SVP, from the neutral's structure, from forms that the potential proposed and, with up to 8 atoms, from stretched and bent ones. It's the lowest form that any start reached, even if its bonds changed. Other isomers weren't searched for, and may lie lower.", "energies": "Differences of single points on those structures, with all electrons and scalar relativity (X2C), in x2c-TZVPPall with diffuse s, p and d functions (on H, x2c-TZVPall with a diffuse s). Each electronic state is the lowest found in ωB97X-D3(BJ), and the other methods start from it. Open shells are unrestricted, and so is a singlet where that was found to lower it. The main method is ωB97M-V, whose VV10 term is added after convergence, and B2GP-PLYP is a double hybrid. Each species has the spin that is lowest in ωB97M-V, unless all three other functionals put another lower. PBE0, and r²SCAN more so, tend to spread a hole or an extra electron too widely, which makes such ions too stable. An anion counts only if it holds its electron, in ωB97M-V and at its own structure, since the energy of one that doesn't depends on the basis.", "CCSD(T)": "On BHandHLYP's determinant of the same state, in x2c-QZVPPall with diffuse s to f functions (on H, x2c-TZVPPall with diffuse s and p). The empty orbitals are cut to the natural ones with fillings over about 10⁻⁴, and MP2 adds the rest. The valence is correlated, with the outer core of groups 1 to 12 and the filled d shell of groups 13 and 14. It isn't extrapolated to a complete basis.", "shared_terms": "Every method's value includes the same spin–orbit shift, from two-component X2C with Boettger's screening, in a split-valence basis, with 30% exact and 70% non-collinear Slater exchange, whose spin part is scaled where a transition metal's spin would otherwise change. In tests that scaling itself lowered a state by up to 0.14 eV (2% of an ionisation energy), and which states had it isn't recorded. The shift can also miss much of a degenerate level's lowering, which matters most in small radicals of heavy metals. Adiabatic values and thresholds are for 0 K, with the same unscaled zero-point energies. Vertical ones have none. An affinity is positive where the anion lies below the neutral.", "neutrals_whose_search_was_refined_in_PBE0-D3(BJ)_in_dft": ["MoF5(SH)", "MoF5", "SH"]}, "checks_against_measurements": ["On 24 measured vertical ionisation energies of transition metals' compounds (d⁰ and d¹⁰ halides and oxides, metallocenes and two carbonyls), ωB97M-V is off by a mean of 0.22 eV (2.3%), which passes the limit of 5% that was set beforehand, as do its trends. It had no case like this one, so this counts as unchecked.", "On 23 measured adiabatic ionisation energies of transition metals' compounds (small oxides, carbonyls, Cp compounds and three monofluorides), ωB97M-V is off by a mean of 0.22 eV (2.9%), which passes the limit of 5% that was set beforehand, as do its trends. It had no case like this one, so this counts as unchecked.", "On 36 measured adiabatic electron affinities of transition metals' compounds (mostly oxides and carbonyls, with only two halides), ωB97M-V is off by a mean of 0.20 eV (9.8%), which passes the limit of 12% that was set beforehand, as do its trends. It had no case like this one, so this counts as unchecked.", "On 14 measured vertical detachment energies (two thirds of them of metal halides' closed-shell anions), ωB97M-V is off by a mean of 0.13 eV (2.7%), but that is too few to judge. It gave no value for 1 more. Its mean signed error is -2.0%, and its largest is 0.22 eV. Its differences between related molecules are 17% off, and 5 of the 5 that are clearly not zero have the right sign. The other methods' mean errors are PBE0-D3(BJ) 11.1% on 14, r²SCAN-D4 15.0% on 14, B2GP-PLYP-D3(BJ) 5.4% on 14, CCSD(T) 1.2% on 14.", "On 16 measured thresholds of dissociative ionisation (of halomethanes, three hydrides and three carbonyls), ωB97M-V is off by a mean of 0.25 eV (2.1%), which passes the limit of 3% that was set beforehand, as do its trends. It had no case like this one, so this counts as unchecked.", "Vertical affinities and the other thresholds have no check of their own."], "check_of_the_search": "120 of these molecules, of up to 25 atoms, were drawn at random and calculated again from other starts, with twice the search. Of 63 main-group ones, 59 kept their ionisation energies and adiabatic affinity within 0.05 eV (about 0.5% of an ionisation energy), and in 1 a value changed by over 0.2 eV or only one search found the ion. Of 57 with a transition metal, 54 kept their ionisation energies and adiabatic affinity within 0.05 eV (about 0.5% of an ionisation energy), and in none a value changed by over 0.2 eV or only one search found the ion.", "check_in_a_second_code": "Psi4 1.11 repeated ωB97M-V's single points for 56 small molecules drawn at random, from its own first guess and with no search for the electronic state. Of 99 adiabatic ionisation energies and affinities, 88 agree within 0.02 eV (about 0.2% of an ionisation energy, or 1% of an affinity), and 9 differ by over 0.1 eV. In 8 of those Psi4's total energies are the higher, as they would be if it stopped in a higher state. The median difference is 0.3 meV. ", "doubts": ["Some of these results are doubtful; see the notes after them."], "ionisation": {"vertical_ionisation_energy": {"eV": {"ωB97M-V": 11.1, "PBE0-D3(BJ)": 11.09, "r²SCAN-D4": 10.99, "B2GP-PLYP-D3(BJ)": 11.14, "CCSD(T)": 11.21}, "agreement": "They agree on its sign, and span 0.22 eV (2% of ωB97M-V's).", "of_which_eV": {"spin–orbit": 0.0}}, "adiabatic_ionisation_energy": {"the_ion_is": "rearranged", "eV": {"ωB97M-V": 9.7, "PBE0-D3(BJ)": 9.91, "r²SCAN-D4": 10.38, "B2GP-PLYP-D3(BJ)": 10.22, "CCSD(T)": 10.13}, "agreement": "They agree on its sign, and span 0.68 eV (7% of ωB97M-V's).", "of_which_eV": {"zero-point": 0.0, "spin–orbit": 0.0}}, "the_ion's_relaxation_from_the_neutral's_structure_in_ωB97M-V_eV": -1.39, "the_orbital_that_is_emptied_in_ωB97M-V": {"percent_on": {"S 3p": 77, "Mo 4d": 11, "F 2p": 11}, "rms_radius_Å": 1.6, "without_that_electron_it_is_a": "doublet"}, "notes": ["MoF5(SH)⁺ has 1 stretched or broken Mo–F bond (3.26 Å) and 1 new F–S contact at a bonding distance (1.58 Å).", "A spectrum is unlikely to show the adiabatic value, since that form is so unlike the neutral, and a barrier may lie between them.", "In the search's def2-SVP, the lowest form with the neutral's bonds is a doublet 0.2 eV higher, which may not be a minimum."]}, "attachment": {"vertical_electron_affinity": {"eV": {"ωB97M-V": 3.54, "PBE0-D3(BJ)": 3.29, "r²SCAN-D4": 2.82, "B2GP-PLYP-D3(BJ)": 3.11, "CCSD(T)": 3.33}, "agreement": "They agree on its sign, and span 0.72 eV (20% of ωB97M-V's).", "of_which_eV": {"spin–orbit": 0.04}}, "adiabatic_electron_affinity": {"eV": {"ωB97M-V": 4.31, "PBE0-D3(BJ)": 4.05, "r²SCAN-D4": 3.7, "B2GP-PLYP-D3(BJ)": 3.94, "CCSD(T)": 4.13}, "agreement": "They agree on its sign, and span 0.61 eV (14% of ωB97M-V's).", "of_which_eV": {"zero-point": 0.06, "spin–orbit": 0.01}}, "anion's_vertical_detachment_energy": {"eV": {"ωB97M-V": 4.73, "PBE0-D3(BJ)": 4.44, "r²SCAN-D4": 3.93, "B2GP-PLYP-D3(BJ)": 4.2, "CCSD(T)": 4.45}, "agreement": "They agree on its sign, and span 0.80 eV (17% of ωB97M-V's).", "of_which_eV": {"spin–orbit": 0.01}}, "the_ion's_relaxation_from_the_neutral's_structure_in_ωB97M-V_eV": -0.74, "the_extra_electron's_orbital_in_the_relaxed_anion_in_ωB97M-V": {"percent_on": {"Mo 4d": 66, "F 2p": 25, "beyond the free atoms' filled and partly filled shells": 6}, "rms_radius_Å": 1.4, "without_that_electron_it_is_a": "singlet"}}, "breaking": {"a_threshold_is": "The least energy that an electron has to bring, for two parts at rest in their lowest forms. An ion can appear later than that, since no barrier or rate of breaking is calculated, and attachment happens only at the molecule's resonances, which aren't calculated either. A negative threshold means that the step gives out energy. To break a bond into neutrals or an ion pair, an electron usually has to excite the molecule first, which can take several eV more than the energy given. Only the breaks that are listed were calculated, and another, such as one within a ligand or the loss of H2 or HX, may need less.", "breaks": [{"parts": [{"species": "MoF4(SH)", "name": "tetrafluoro(sulfanyl)molybdenum", "spins": {"MoF4(SH)": "doublet", "MoF4(SH)⁺": "singlet", "MoF4(SH)⁻": "triplet"}, "in_ωB97M-V_eV": {"adiabatic ionisation energy": 9.81, "adiabatic electron affinity": 3.03}}, {"species": "F", "name": "fluorine atom", "spins": {"F": "doublet", "F⁺": "triplet", "F⁻": "singlet"}, "in_ωB97M-V_eV": {"adiabatic ionisation energy": 17.43, "adiabatic electron affinity": 3.34}}], "thresholds": [{"bond dissociation energy at 0 K": "MoF5(SH) → MoF4(SH) + F", "eV": {"ωB97M-V": 2.84, "PBE0-D3(BJ)": 2.93, "r²SCAN-D4": 3.45, "B2GP-PLYP-D3(BJ)": 3.14, "CCSD(T)": 3.05}, "agreement": "They agree on its sign, and span 0.61 eV (21% of ωB97M-V's).", "of_which_eV": {"zero-point": -0.08, "spin–orbit": -0.01}}, {"dissociative ionisation": "e⁻ + MoF5(SH) → MoF4(SH)⁺ + F + 2 e⁻", "eV": {"ωB97M-V": 12.64, "PBE0-D3(BJ)": 12.59, "r²SCAN-D4": 12.81, "B2GP-PLYP-D3(BJ)": 12.66, "CCSD(T)": 12.7}, "agreement": "They agree on its sign, and span 0.22 eV (2% of ωB97M-V's).", "of_which_eV": {"zero-point": -0.05, "spin–orbit": 0.0}, "dissociation_energy_of_MoF5(SH)⁺_into_these_in_ωB97M-V_eV": 2.94}, {"dissociative ionisation": "e⁻ + MoF5(SH) → MoF4(SH) + F⁺ + 2 e⁻", "eV": {"ωB97M-V": 20.27, "PBE0-D3(BJ)": 20.36, "r²SCAN-D4": 20.98, "B2GP-PLYP-D3(BJ)": 20.51, "CCSD(T)": 20.37}, "agreement": "They agree on its sign, and span 0.71 eV (4% of ωB97M-V's).", "of_which_eV": {"zero-point": -0.08, "spin–orbit": 0.0}, "dissociation_energy_of_MoF5(SH)⁺_into_these_in_ωB97M-V_eV": 10.56}, {"dissociative attachment": "e⁻ + MoF5(SH) → MoF4(SH)⁻ + F", "eV": {"ωB97M-V": -0.19, "PBE0-D3(BJ)": 0.08, "r²SCAN-D4": 0.86, "B2GP-PLYP-D3(BJ)": 0.29, "CCSD(T)": 0.07}, "agreement": "They disagree on its sign, and span 1.05 eV (553% of ωB97M-V's).", "of_which_eV": {"zero-point": -0.13, "spin–orbit": -0.01}, "dissociation_energy_of_MoF5(SH)⁻_into_these_in_ωB97M-V_eV": 4.12}, {"dissociative attachment": "e⁻ + MoF5(SH) → MoF4(SH) + F⁻", "eV": {"ωB97M-V": -0.5, "PBE0-D3(BJ)": -0.29, "r²SCAN-D4": 0.17, "B2GP-PLYP-D3(BJ)": -0.22, "CCSD(T)": -0.3}, "agreement": "They disagree on its sign, and span 0.67 eV (134% of ωB97M-V's).", "of_which_eV": {"zero-point": -0.08, "spin–orbit": 0.0}, "dissociation_energy_of_MoF5(SH)⁻_into_these_in_ωB97M-V_eV": 3.82}, {"ion pair": "e⁻ + MoF5(SH) → MoF4(SH)⁺ + F⁻ + e⁻", "eV": {"ωB97M-V": 9.31, "PBE0-D3(BJ)": 9.37, "r²SCAN-D4": 9.53, "B2GP-PLYP-D3(BJ)": 9.31, "CCSD(T)": 9.35}, "agreement": "They agree on its sign, and span 0.22 eV (2% of ωB97M-V's).", "of_which_eV": {"zero-point": -0.05, "spin–orbit": 0.0}}]}, {"parts": [{"species": "MoF5", "name": "molybdenum pentafluoride", "spins": {"MoF5": "doublet", "MoF5⁺": "singlet", "MoF5⁻": "triplet"}, "in_ωB97M-V_eV": {"adiabatic ionisation energy": 10.23, "adiabatic electron affinity": 3.35}}, {"species": "SH", "name": "sulfanyl radical", "spins": {"SH": "doublet", "SH⁺": "triplet", "SH⁻": "singlet"}, "in_ωB97M-V_eV": {"adiabatic ionisation energy": 10.39, "adiabatic electron affinity": 2.27}}], "thresholds": [{"bond dissociation energy at 0 K": "MoF5(SH) → MoF5 + SH", "eV": {"ωB97M-V": 1.03, "PBE0-D3(BJ)": 1.26, "r²SCAN-D4": 1.67, "B2GP-PLYP-D3(BJ)": 1.47, "CCSD(T)": 1.32}, "agreement": "They agree on its sign, and span 0.64 eV (62% of ωB97M-V's).", "of_which_eV": {"zero-point": -0.14, "spin–orbit": -0.04}}, {"dissociative ionisation": "e⁻ + MoF5(SH) → MoF5⁺ + SH + 2 e⁻", "eV": {"ωB97M-V": 11.26, "PBE0-D3(BJ)": 11.33, "r²SCAN-D4": 11.34, "B2GP-PLYP-D3(BJ)": 11.44, "CCSD(T)": 11.42}, "agreement": "They agree on its sign, and span 0.18 eV (2% of ωB97M-V's).", "of_which_eV": {"zero-point": -0.09, "spin–orbit": -0.02}, "dissociation_energy_of_MoF5(SH)⁺_into_these_in_ωB97M-V_eV": 1.55}, {"dissociative ionisation": "e⁻ + MoF5(SH) → MoF5 + SH⁺ + 2 e⁻", "eV": {"ωB97M-V": 11.41, "PBE0-D3(BJ)": 11.62, "r²SCAN-D4": 12.04, "B2GP-PLYP-D3(BJ)": 11.76, "CCSD(T)": 11.67}, "agreement": "They agree on its sign, and span 0.63 eV (6% of ωB97M-V's).", "of_which_eV": {"zero-point": -0.15, "spin–orbit": -0.01}, "dissociation_energy_of_MoF5(SH)⁺_into_these_in_ωB97M-V_eV": 1.71}, {"dissociative attachment": "e⁻ + MoF5(SH) → MoF5⁻ + SH", "eV": {"ωB97M-V": -2.32, "PBE0-D3(BJ)": -1.9, "r²SCAN-D4": -1.22, "B2GP-PLYP-D3(BJ)": -1.78, "CCSD(T)": -2.04}, "agreement": "They agree on its sign, and span 1.10 eV (47% of ωB97M-V's).", "of_which_eV": {"zero-point": -0.18, "spin–orbit": -0.03}, "dissociation_energy_of_MoF5(SH)⁻_into_these_in_ωB97M-V_eV": 1.99}, {"dissociative attachment": "e⁻ + MoF5(SH) → MoF5 + SH⁻", "eV": {"ωB97M-V": -1.24, "PBE0-D3(BJ)": -0.93, "r²SCAN-D4": -0.54, "B2GP-PLYP-D3(BJ)": -0.71, "CCSD(T)": -0.92}, "agreement": "They agree on its sign, and span 0.70 eV (56% of ωB97M-V's).", "of_which_eV": {"zero-point": -0.14, "spin–orbit": -0.01}, "dissociation_energy_of_MoF5(SH)⁻_into_these_in_ωB97M-V_eV": 3.07}, {"ion pair": "e⁻ + MoF5(SH) → MoF5⁻ + SH⁺ + e⁻", "eV": {"ωB97M-V": 8.07, "PBE0-D3(BJ)": 8.45, "r²SCAN-D4": 9.15, "B2GP-PLYP-D3(BJ)": 8.51, "CCSD(T)": 8.31}, "agreement": "They agree on its sign, and span 1.08 eV (13% of ωB97M-V's).", "of_which_eV": {"zero-point": -0.18, "spin–orbit": 0.0}}]}], "notes": ["In ωB97M-V the lowest dissociative ionisation here is e⁻ + MoF5(SH) → MoF5⁺ + SH + 2 e⁻, at 11.26 eV. It's the lowest in the other methods too.", "In ωB97M-V the lowest dissociative attachment here is e⁻ + MoF5(SH) → MoF5⁻ + SH, at -2.32 eV. It's the lowest in the other methods too."]}, "structures": [{"species": "MoF5(SH)", "spin": "singlet", "in_ωB97X-D3(BJ)": {"parts": [{"part": "Mo", "count": 1, "Hirshfeld_charge_e": 1.02}, {"part": "F", "count": 2, "distances_Å": {"Mo–F": 1.827}, "Hirshfeld_charge_e": -0.2}, {"part": "F", "count": 1, "distances_Å": {"Mo–F": 1.823}, "Hirshfeld_charge_e": -0.18}, {"part": "F", "count": 2, "distances_Å": {"Mo–F": 1.846}, "Hirshfeld_charge_e": -0.22}, {"part": "SH", "count": 1, "distances_Å": {"Mo–S": 2.315}, "Hirshfeld_charge_e": 0.0}], "angles_degrees": {"F–Mo–F": [84, 86, 97, 114, 160, 162], "F–Mo–S": [81, 98, 165]}, "zero_point_energy_eV": 0.616, "harmonic_wavenumbers_cm⁻¹": "82 88 187 224 243 267 303 333 342 417 420 619 662 721 731 731 787 2773", "atoms_Å": "Mo 0.000 0.000 0.000; F -0.563 0.646 -1.613; F 1.193 -0.981 -0.968; F 0.531 1.744 0.289; F -1.485 0.483 0.967; F 1.081 -0.360 1.428; S -1.145 -2.012 -0.051; H -2.229 -1.656 0.649"}}, {"species": "MoF5(SH)⁺", "spin": "doublet", "⟨S²⟩_in_ωB97M-V": 0.75, "starts_relaxed": {"by the learned potential": 21, "by DFT": 7}, "in_ωB97X-D3(BJ)": {"parts": [{"part": "Mo", "count": 1, "Hirshfeld_charge_e": 1.13, "Hirshfeld_spin": 0.78}, {"part": "F", "count": 1, "distances_Å": {"Mo–F": 3.263}, "Hirshfeld_charge_e": -0.03, "Hirshfeld_spin": 0.0}, {"part": "F", "count": 1, "distances_Å": {"Mo–F": 1.776}, "Hirshfeld_charge_e": -0.12, "Hirshfeld_spin": 0.01}, {"part": "F", "count": 1, "distances_Å": {"Mo–F": 1.805}, "Hirshfeld_charge_e": -0.14, "Hirshfeld_spin": 0.09}, {"part": "F", "count": 1, "distances_Å": {"Mo–F": 1.784}, "Hirshfeld_charge_e": -0.13, "Hirshfeld_spin": 0.05}, {"part": "F", "count": 1, "distances_Å": {"Mo–F": 1.794}, "Hirshfeld_charge_e": -0.14, "Hirshfeld_spin": 0.07}, {"part": "SH", "count": 1, "distances_Å": {"Mo–S": 2.617}, "Hirshfeld_charge_e": 0.42, "Hirshfeld_spin": 0.01}], "angles_degrees": {"F–Mo–F": [71, 72, 93, 99, 100, 106, 110, 123, 126, 149], "F–Mo–S": [29, 80, 83, 85, 173]}, "zero_point_energy_eV": 0.615, "harmonic_wavenumbers_cm⁻¹": "35 75 79 120 176 178 197 214 272 281 595 740 756 781 822 881 1041 2674", "atoms_Å": "Mo 0.000 0.000 0.000; F -1.961 -1.395 -2.204; F 1.011 -0.580 -1.340; F 1.160 1.311 0.440; F -1.489 0.971 -0.152; F -0.140 -0.853 1.572; S -1.467 -2.002 -0.829; H -2.573 -1.737 -0.100"}}, {"species": "MoF5(SH)⁻", "spin": "doublet", "⟨S²⟩_in_ωB97M-V": 0.75, "starts_relaxed": {"by the learned potential": 21, "by DFT": 7}, "in_ωB97X-D3(BJ)": {"parts": [{"part": "Mo", "count": 1, "Hirshfeld_charge_e": 0.81, "Hirshfeld_spin": 0.81}, {"part": "F", "count": 2, "distances_Å": {"Mo–F": 1.852}, "Hirshfeld_charge_e": -0.27, "Hirshfeld_spin": -0.01}, {"part": "F", "count": 2, "distances_Å": {"Mo–F": 1.899}, "Hirshfeld_charge_e": -0.32, "Hirshfeld_spin": 0.07}, {"part": "F", "count": 1, "distances_Å": {"Mo–F": 1.922}, "Hirshfeld_charge_e": -0.34, "Hirshfeld_spin": 0.06}, {"part": "SH", "count": 1, "distances_Å": {"Mo–S": 2.373}, "Hirshfeld_charge_e": -0.28, "Hirshfeld_spin": 0.01}], "angles_degrees": {"F–Mo–F": [87, 90, 91, 174, 178], "F–Mo–S": [88, 90, 93, 179]}, "zero_point_energy_eV": 0.554, "harmonic_wavenumbers_cm⁻¹": "101 129 168 190 197 224 248 267 270 284 361 560 570 608 660 664 681 2747", "atoms_Å": "Mo 0.000 0.000 0.000; F -0.657 0.825 -1.523; F 1.432 -0.742 -1.003; F 1.001 1.611 0.307; F -1.462 0.696 1.003; F 0.758 -0.646 1.561; S -1.223 -1.995 -0.397; H -2.318 -1.613 0.273"}}], "notes_on_the_results": {"doubts": ["ωB97M-V is 0.42 eV from CCSD(T) for the adiabatic ionisation energy, so the main value is unsure.", "CCSD(T) is unsure, since its triples move it by 1.16 eV for e⁻ + MoF5(SH) → MoF5⁻ + SH⁺ + e⁻ (and over 0.6 eV for the vertical electron affinity, the anion's vertical detachment energy and 7 more thresholds)."]}, "run_times": ["ωB97X-D3(BJ) relaxations of a neutral species, with its vibrations, and its single points in four functionals and with spin–orbit coupling, and its ions at that structure, its Hartree–Fock orbitals and its dipole in small fields, in PySCF, 2 runs (7 to 8 atoms): 902 to 1,338 s each on 8 vCPUs (AMD EPYC, Intel Xeon).", "CCSD(T) in a quadruple-zeta basis, in PySCF, 18 runs (6 to 8 atoms): 188 to 9,704 s each on 32 vCPUs (AMD EPYC, Intel Xeon).", "search over the ions' shapes, conformers and spins, with the learned potential OrbMol-v2, 3 runs (6 to 8 atoms): 24 to 56 s each on 4 vCPUs (AMD EPYC, Intel Xeon).", "ωB97X-D3(BJ) relaxations of a cation, with its vibrations, and its single points in four functionals and with spin–orbit coupling, in PySCF, 2 runs (7 to 8 atoms): 1,157 to 1,163 s each on 8 vCPUs (AMD EPYC, Intel Xeon).", "ωB97X-D3(BJ) relaxations of an anion, with its vibrations, and its single points in four functionals and with spin–orbit coupling, in PySCF, 2 runs (7 to 8 atoms): 1,390 to 1,867 s each on 8 vCPUs (AMD EPYC, Intel Xeon).", "search over shapes, conformers and spins, with the learned potential OrbMol-v2 (7 atoms): 23 s on 4 vCPUs (AMD EPYC).", "ωB97X-D3(BJ) relaxations of a neutral species, with its vibrations, and its single points in four functionals and with spin–orbit coupling, and its ions at that structure, its Hartree–Fock orbitals and its dipole in small fields, in PySCF, 3 runs (1 to 6 atoms): 14 to 925 s each on 4 vCPUs (AMD EPYC).", "CCSD(T) in a quadruple-zeta basis, in PySCF, 6 runs (1 to 2 atoms): 7 to 18 s each on 4 vCPUs (AMD EPYC).", "ωB97X-D3(BJ) relaxations of a cation, with its vibrations, and its single points in four functionals and with spin–orbit coupling, in PySCF, 3 runs (1 to 6 atoms): 10 to 471 s each on 4 vCPUs (AMD EPYC).", "ωB97X-D3(BJ) relaxations of an anion, with its vibrations, and its single points in four functionals and with spin–orbit coupling, in PySCF, 3 runs (1 to 6 atoms): 13 to 2,392 s each on 4 vCPUs (AMD EPYC)."]}